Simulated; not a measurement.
{"formula": "Fe2WGa", "space_group": "Fm-3m", "property": "magnetic ground state among collinear orders", "method": {"name": "r²SCAN", "program": "dft", "known_error": "On metals of V to Ni other than oxides and halides in our tests, it told rightly whether a magnet has a net moment or is an antiferromagnet in 82 of 96, made strong magnets' net moments 14% too large on average, and gave moments to 13 of 22 that have no magnetic order. Its competing phases and elements may have used any of our builds. Put on one zero, their energies agreed within 0.13 meV per atom in nine of ten, but about one magnetic run in fifty ended in another state."}, "notes": ["The moments are spins alone, and a site's is that within a sphere whose radius is about 0.4 of its atom's shortest bond.", "The values with spin–orbit coupling rest on a further run, with no atom moved and the spins started along c. All the others leave it out.", "r²SCAN puts the magnetic metals Cr, Fe and Co too low in energy beside many of their compounds, so one that has been made can seem unstable, most of all where that element is among its competing phases.", "Plain r²SCAN's moments in the antiferromagnetic metals that we tested were about right where the measured ones are large, but 1 to 2 μB too high where those are about 2 μB or less. Plain r²SCAN also gives moments, small or large, to many metals that have no magnetic order."], "caution": "Some of these results are doubtful; see the notes after them.", "values": {"magnetic_order": "antiferromagnetic", "kind_of_order_is_decided_in_this_method": true, "net_moment_μB_per_formula_unit": 0.0, "site_moments_μB": {"Fe": [2.05, -2.05]}, "with_spin_orbit": {"sizes_of_spin_moments_μB": {"Fe": 2.04}}, "without_it_on_the_same_k_points": {"sizes_of_spin_moments_μB": {"Fe": 2.05}}, "list_of_orders": [{"order": "the ground state's order (spins opposed in 1/3 of the Fe–Fe pairs at 2.91 Å)", "energy_meV_per_magnetic_atom": -212}, {"order": "spins opposed in half of the Fe–Fe pairs at 2.91 Å", "energy_meV_per_magnetic_atom": -156}, {"order": "spins opposed in 2/3 of the Fe–Fe pairs at 2.91 Å (1.4 μB on Fe)", "energy_meV_per_magnetic_atom": -49}, {"order": "spins opposed in half of the Fe–Fe pairs at 2.91 Å (1.3 μB on Fe)", "energy_meV_per_magnetic_atom": -46}, {"order": "parallel spins (0.7 μB on Fe)", "energy_meV_per_magnetic_atom": 0}, {"order": "spins opposed in all of the Fe–Fe pairs at 2.91 Å (1.4 μB on Fe)", "energy_meV_per_magnetic_atom": 34}]}, "structure": {"cell": {"a": 5.903}, "sites": [["Fe", "8c", 0.25, 0.25, 0.25], ["W", "4a", 0, 0, 0], ["Ga", "4b", 0.5, 0.5, 0.5]], "relaxed_in": "r²SCAN", "starting_structure": "a calculated one from the Alexandria database"}, "ground_state": {"method": "r²SCAN", "program": "dft", "energy_above_hull_meV_per_atom": 121}, "notes_on_the_results": {"notes": ["By their coarse meshes of k-points, the list's energies can be several meV off.", "Spins are opposed in 1/3 of the Fe–Fe pairs at 2.95 Å and in 2/3 at 4.17 Å. The spins form alternating (100) layers, 3.0 Å apart.", "This is the lowest state found from 13 collinear starts. The list's distances and energies, per Fe, are from rougher runs with fewer k-points, on the structure relaxed from parallel spins. With the two compared states relaxed and with the full k-points, this state lies 245 meV per Fe below parallel spins. The list leaves out the state without moments, which lies at +150.", "In its magnetic order, a distortion strains the crystal by up to 2.1%, which is averaged out in the structure that is given."]}}